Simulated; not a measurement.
{"material": "amorphous Ta₅₉La₄₁ oxide", "family": "amorphous high-κ oxides", "design": {"base": "Ta", "second": "La", "second_percent": 41, "third": null, "third_percent": 0, "fourth": null, "fourth_percent": 0, "nitrogen": 0}, "nominal_atomic_percent": {"La": 13.27, "O": 67.64, "Ta": 19.09}, "method": "One cell of this glass, which learned potentials quenched from the melt and DFT then relaxed. One cell's values scatter about the glass's. Springs kept the hot anions from pairing. So fast a quench leaves more disorder than a real glass has, and the composition may really crystallise or unmix. VASP then calculated the cells in r²SCAN+rVV10 at one k-point, without spin. A learned potential proposes how the ions follow a strain or a field, and directions in which it slides are pinned. That can leave one cell's modulus a fifth too high. The moduli are Voigt's averages, an upper bound. Neighbours are counted within 1.32 times the cation's usual distance to its three nearest anions, and their means are over the cations. The mean bond length averages each kind of bond's median. The formation energy is from the elements' crystals and molecules, with no correction. The electrons' responses are plain r²SCAN's. The spectrum is of independent electrons on a finer mesh, with the empty bands raised by HSE06's shift. Tauc's line is fitted where α is 30,000 to 200,000 per cm, and no gap is given where it ends well below the cells' lowest transitions. The index is at 633 nm, from ε∞ in a finite field, with that spectrum's dispersion.", "check_against_measurements": {"summary": "Against measurements on dense films and bulk glasses of oxides and oxynitrides, this method's mean error, and its root-mean-square error in a change, were: density 1% low and 5% (45 cases); Young's modulus 18% low and 21% (29 cases); index 1% high and 3% (34 cases); dielectric constant κ 3% low and 37% (76 cases); Tauc gap 13% low and 23% (31 cases, and 1 with no value). Over amorphous materials of all sorts, they were 1% high and 2% for 50 bond lengths, and 1% high and 13% for 53 coordination numbers. No formation energy or thermal conductivity was compared.", "properties": {"density": {"bar": "met", "least_change_taken_as_resolved": "12%"}, "Young's modulus": {"bar": "missed, with an error in a change of 21% (23% among films), against a bar of 11% and 64% for predicting no change", "least_change_taken_as_resolved": "26%"}, "refractive index": {"bar": "missed, with an error in a change of 4.1% among films, against a bar of 3.5% and 19% for predicting no change", "least_change_taken_as_resolved": "7%"}, "dielectric constant κ": {"bar": "missed, with an error in a change of 37% (45% among films), against a bar of 15% and 90% for predicting no change", "least_change_taken_as_resolved": "57%"}, "Tauc gap": {"bar": "missed, with an error in a change of 23%, against a bar of 9% and 39% for predicting no change", "least_change_taken_as_resolved": "26%"}, "mean bond length": {"bar": "missed, with an error in a change of 2.7% among films, against a bar of 2% and 22% for predicting no change", "least_change_taken_as_resolved": "4%"}, "mean coordination number": {"bar": "missed, with an error in a change of 13% (15% among films), against a bar of 10% and 69% for predicting no change", "least_change_taken_as_resolved": "17%"}}}, "known_limit": "In the comparison with measurements, five of nine films with much La or Zr had a calculated κ of 1.6 to 1.8 times the measured one, though two of LaLuO₃ had a third too little. So a rise in κ that comes from adding either may not be real.", "atoms_in_the_cell": {"La": 13, "O": 67, "Ta": 19}, "density_g_per_cm3": 7.264, "youngs_modulus_gpa": 85.373, "mean_coordination": 6.562, "mean_bond_length_angstrom": 2.226, "formation_energy_ev_per_atom": -3.371, "static_dielectric_constant": 19.84, "refractive_index": 2.062, "tauc_gap_ev": 4.959, "bulk_modulus_gpa": 78.893, "shear_modulus_gpa": 32.347, "electronic_dielectric_constant": 4.102, "hse06_gap_between_levels_at_gamma_ev": 4.805, "failures": [], "structure_from_the_learned_potential": {"cubic_cell_side_angstrom": 11.481, "positions_angstrom": {"La": [[5.878, 8.751, 10.281], [3.6, 2.294, 5.038], [5.998, 10.759, 3.011], [5.642, 5.905, 2.079], [0.693, 10.44, 2.834], [1.103, 5.926, 2.336], [7.561, 4.492, 10.184], [9.369, 1.802, 6.59], [2.377, 7.963, 7.552], [6.725, 7.567, 5.239], [2.206, 2.839, 0.171], [10.702, 10.224, 8.214], [3.864, 0.183, 8.337]], "O": [[11.007, 4.19, 2.808], [10.054, 6.454, 2.037], [3.696, 10.056, 10.281], [3.598, 6.561, 9.124], [1.518, 10.062, 0.675], [3.448, 4.31, 10.211], [5.848, 4.477, 3.99], [9.079, 8.492, 4.676], [5.18, 1.611, 3.524], [3.418, 5.246, 1.309], [10.784, 1.119, 8.498], [11.259, 3.442, 7.184], [10.483, 8.986, 1.275], [9.476, 5.43, 9.124], [11.048, 6.995, 10.917], [7.724, 5.355, 0.941], [4.666, 3.589, 6.754], [11.375, 1.464, 2.061], [5.473, 9.911, 8.265], [10.252, 2.033, 4.336], [11.227, 8.023, 3.605], [1.907, 9.611, 4.779], [2.75, 7.043, 3.488], [9.414, 6.626, 6.468], [8.998, 0.605, 0.875], [4.101, 8.199, 5.812], [6.99, 5.668, 6.728], [6.521, 10.055, 5.246], [7.624, 0.998, 3.311], [3.367, 10.045, 2.649], [2.261, 3.63, 7.974], [1.244, 5.183, 11.426], [8.098, 9.422, 1.868], [10.667, 10.241, 10.676], [3.465, 0.846, 0.717], [2.071, 10.31, 7.559], [7.878, 9.971, 10.582], [5.656, 4.451, 8.779], [2.869, 5.66, 6.785], [8.534, 3.186, 2.511], [1.436, 3.608, 5.087], [8.583, 11.117, 7.315], [1.014, 8.791, 9.418], [5.341, 10.058, 0.851], [1.513, 0.988, 4.197], [7.21, 6.734, 9.576], [1.838, 1.419, 7.002], [0.115, 8.542, 6.682], [7.762, 7.001, 3.094], [3.631, 0.172, 5.784], [9.962, 4.265, 11.465], [9.627, 8.255, 8.886], [0.409, 6.049, 5.419], [0.647, 5.812, 8.394], [7.435, 8.454, 7.31], [2.085, 1.349, 9.712], [7.38, 2.901, 5.417], [0.36, 3.425, 9.896], [6.004, 3.447, 1.576], [5.997, 0.754, 7.19], [9.92, 10.907, 3.234], [11.29, 11.305, 6.066], [2.053, 7.586, 0.302], [4.861, 6.932, 0.021], [5.291, 8.282, 3.383], [1.996, 3.283, 2.503], [7.884, 3.188, 8.05]], "Ta": [[1.675, 11.211, 5.919], [8.482, 7.086, 8.185], [0.455, 8.685, 11.131], [9.348, 4.713, 1.646], [0.558, 2.616, 3.497], [3.493, 10.521, 0.616], [6.614, 3.866, 6.848], [9.248, 8.119, 2.781], [11.218, 5.302, 9.986], [3.167, 6.128, 11.165], [6.793, 10.58, 7.026], [9.124, 10.291, 0.369], [6.558, 2.89, 3.223], [3.523, 8.573, 4.07], [10.701, 7.564, 5.462], [0.853, 2.14, 8.532], [3.828, 4.749, 8.333], [9.44, 1.127, 2.778], [1.104, 4.702, 6.638]]}}, "structure_relaxed_by_dft": {"cubic_cell_side_angstrom": 11.302, "positions_angstrom": {"La": [[5.851, 8.531, 10.035], [3.686, 2.625, 4.517], [6.233, 10.406, 2.826], [5.379, 6.037, 2.105], [0.755, 10.271, 2.932], [1.175, 5.806, 2.522], [7.319, 4.233, 10.22], [8.901, 1.72, 6.533], [2.827, 8.13, 7.586], [7.021, 7.467, 5.266], [1.84, 2.62, 0.2], [10.714, 10.118, 8.126], [3.859, 0.406, 8.589]], "O": [[10.701, 4.19, 2.997], [10.263, 6.43, 1.795], [3.627, 9.65, 10.187], [3.554, 6.353, 9.06], [1.657, 10.015, 0.797], [3.096, 4.112, 10.029], [5.476, 3.997, 3.337], [9.004, 8.582, 4.384], [5.008, 1.339, 3.003], [3.428, 5.008, 1.299], [10.1, 1.189, 8.643], [10.81, 3.505, 7.056], [10.508, 8.932, 1.219], [9.276, 5.358, 8.995], [10.899, 7.035, 10.66], [7.312, 5.246, 1.081], [4.493, 3.854, 6.447], [11.207, 1.624, 1.933], [5.022, 9.725, 8.054], [10.074, 1.828, 4.281], [0.008, 8.004, 3.507], [2.45, 9.593, 4.899], [3.054, 6.953, 3.381], [9.291, 7.128, 6.409], [8.78, 0.68, 0.687], [4.448, 7.83, 5.739], [7.077, 5.631, 6.777], [6.259, 9.979, 5.24], [7.518, 0.996, 3.172], [3.674, 9.88, 2.601], [2.052, 3.383, 7.691], [1.123, 5.057, 0.135], [8.051, 8.968, 1.594], [10.651, 10.212, 10.504], [3.546, 0.882, 0.139], [2.122, 10.392, 7.555], [7.821, 9.904, 10.26], [5.364, 4.108, 8.707], [2.614, 5.694, 6.757], [8.399, 3.122, 2.407], [1.36, 3.648, 5.062], [8.499, 10.742, 7.042], [1.202, 8.771, 9.333], [5.495, 10.003, 0.677], [1.513, 0.961, 4.132], [7.07, 6.57, 9.572], [0.41, 0.981, 6.709], [0.562, 8.038, 6.948], [8.218, 6.422, 3.145], [3.314, 0.945, 6.159], [9.599, 4.473, 0.176], [9.473, 8.247, 8.885], [0.21, 6.07, 5.257], [0.584, 5.565, 8.444], [7.11, 8.368, 7.506], [1.689, 1.242, 9.35], [7.057, 2.895, 5.474], [0.088, 3.302, 9.912], [6.165, 2.753, 0.705], [6.038, 0.764, 7.444], [9.73, 10.708, 2.839], [11.256, 9.943, 5.434], [2.015, 7.402, 0.458], [4.7, 6.852, 0.061], [5.607, 8.083, 3.34], [1.975, 3.205, 2.577], [7.719, 3.125, 8.083]], "Ta": [[1.752, 11.214, 5.883], [8.414, 6.968, 8.225], [0.631, 8.613, 11.031], [9.001, 4.931, 1.923], [0.448, 2.686, 3.637], [3.614, 10.403, 0.59], [6.44, 3.878, 6.919], [9.392, 7.987, 2.625], [10.909, 5.241, 10.08], [3.049, 5.909, 11.007], [6.621, 10.336, 7.03], [9.05, 10.173, 0.249], [6.382, 2.57, 2.491], [3.819, 8.447, 4.092], [10.785, 7.961, 5.46], [0.359, 2.169, 8.386], [3.538, 4.567, 8.142], [9.353, 1.188, 2.535], [0.839, 4.864, 6.613]]}}, "run_times": ["melt and quench on the learned potential PET-MAD-S 1.6, 6 runs (98 to 99 atoms): 5,166 to 6,455 s each on 4 vCPUs (Intel Xeon).", "r²SCAN+rVV10 relaxation in VASP, 6 runs (98 to 99 atoms): 537 to 20,572 s each on 16 vCPUs (AMD EPYC, Intel Xeon).", "r²SCAN response to a field in VASP, 4 runs (99 atoms): 1,926 to 4,136 s each on 16 vCPUs (AMD EPYC).", "r²SCAN+rVV10 force constants in VASP, 4 runs (99 atoms): 919 to 2,140 s each on 16 vCPUs (AMD EPYC, Intel Xeon).", "r²SCAN+rVV10 elastic constants in VASP, 6 runs (98 to 99 atoms): 1,177 to 3,956 s each on 16 vCPUs (AMD EPYC, Intel Xeon).", "HSE06 levels in VASP, 4 runs (99 atoms): 327 to 465 s each on 16 vCPUs (AMD EPYC).", "r²SCAN optical spectrum in VASP, 4 runs (99 atoms): 550 to 1,857 s each on 16 vCPUs (AMD EPYC, Intel Xeon)."]}